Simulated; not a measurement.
{"series": "Ions by the loss of O from SiOIₙ, in the gas", "what_changes": "the number of I ligands, n", "about": "These values are gathered from the members' own records, and the series may have further members that aren't given here. A pair of members is compared in the methods that have both. The methods disagree on it if two put it in opposite orders, each by more than any stated margin, and it's otherwise too close to tell if one is within that margin. Signs are counted likewise. A percentage is null where the mean size is within the margin. Agreement between methods doesn't show that they're right.", "quantities": [{"quantity": "the threshold at 0 K of dissociative attachment, with the electron on what is lost, in eV", "methods_and_checks": ["A threshold is the least energy that an electron has to bring for the parts at rest, with no barrier or resonance calculated, and a negative one means that the step gives out energy. Single points in PySCF, in a triple-zeta basis with diffuse functions (quadruple zeta for CCSD(T)), on ωB97X-D3(BJ) structures, with a shared spin–orbit shift and, unless the value is vertical, zero-point energy. A member may never have been made. Each ion has the lowest form that any start reached. Other isomers weren't searched for, and may lie lower. Thresholds of attachment aren't checked against measurements."], "members": [{"member": "e⁻ + SiO → Si + O⁻", "ωB97M-V": 6.78, "PBE0-D3(BJ)": 6.46, "r²SCAN-D4": 6.55, "B2GP-PLYP-D3(BJ)": 6.73, "CCSD(T)": 6.73}, {"member": "e⁻ + SiOI → SiI + O⁻", "ωB97M-V": 4.15, "PBE0-D3(BJ)": 4.15, "r²SCAN-D4": 4.34, "B2GP-PLYP-D3(BJ)": 4.27, "CCSD(T)": 4.21}, {"member": "e⁻ + SiOI2 → SiI2 + O⁻", "ωB97M-V": 3.94, "PBE0-D3(BJ)": 3.99, "r²SCAN-D4": 4.15, "B2GP-PLYP-D3(BJ)": 4.14, "CCSD(T)": 4.1}], "agreement": {"margin": 0.05, "all methods": {"on_each_member's_sign": {"agree": 3, "disagree": 0}, "on_each_pair's_order": {"agree": 3, "disagree": 0}}, "PBE0-D3(BJ) against ωB97M-V": {"on_each_member's_sign": {"agree": 3, "disagree": 0}, "on_each_pair's_order": {"agree": 3, "disagree": 0}, "mean_difference": -0.09, "mean_absolute_difference_as_percent_of_the_mean_size": 2.5, "mean_absolute_difference_in_changes_between_members_as_percent_of_their_mean_size": 13.0}, "r²SCAN-D4 against ωB97M-V": {"on_each_member's_sign": {"agree": 3, "disagree": 0}, "on_each_pair's_order": {"agree": 3, "disagree": 0}, "mean_difference": 0.0567, "mean_absolute_difference_as_percent_of_the_mean_size": 4.2, "mean_absolute_difference_in_changes_between_members_as_percent_of_their_mean_size": 15.5}, "B2GP-PLYP-D3(BJ) against ωB97M-V": {"on_each_member's_sign": {"agree": 3, "disagree": 0}, "on_each_pair's_order": {"agree": 3, "disagree": 0}, "mean_difference": 0.09, "mean_absolute_difference_as_percent_of_the_mean_size": 2.5, "mean_absolute_difference_in_changes_between_members_as_percent_of_their_mean_size": 8.8}, "CCSD(T) against ωB97M-V": {"on_each_member's_sign": {"agree": 3, "disagree": 0}, "on_each_pair's_order": {"agree": 3, "disagree": 0}, "mean_difference": 0.0567, "mean_absolute_difference_as_percent_of_the_mean_size": 1.8, "mean_absolute_difference_in_changes_between_members_as_percent_of_their_mean_size": 7.4}}}, {"quantity": "the threshold at 0 K of dissociative ionisation, in eV", "methods_and_checks": ["A threshold is the least energy that an electron has to bring for the parts at rest, with no barrier or resonance calculated, and a negative one means that the step gives out energy. Single points in PySCF, in a triple-zeta basis with diffuse functions (quadruple zeta for CCSD(T)), on ωB97X-D3(BJ) structures, with a shared spin–orbit shift and, unless the value is vertical, zero-point energy. A member may never have been made. Each ion has the lowest form that any start reached. Other isomers weren't searched for, and may lie lower. The check that follows covers only the members that are marked as within it. On 16 measured thresholds of dissociative ionisation (of halomethanes, three hydrides and three carbonyls), ωB97M-V is off by a mean of 0.25 eV (2.1%), which passes the limit of 3% that was set beforehand, as do its trends."], "members": [{"member": "e⁻ + SiO → Si⁺ + O + 2 e⁻", "ωB97M-V": 16.15, "PBE0-D3(BJ)": 16.02, "r²SCAN-D4": 16.33, "B2GP-PLYP-D3(BJ)": 16.11, "CCSD(T)": 16.24}, {"member": "e⁻ + SiOI → SiI⁺ + O + 2 e⁻", "ωB97M-V": 12.7, "PBE0-D3(BJ)": 12.84, "r²SCAN-D4": 13.19, "B2GP-PLYP-D3(BJ)": 12.8, "CCSD(T)": 12.78}, {"member": "e⁻ + SiOI2 → SiI2⁺ + O + 2 e⁻", "ωB97M-V": 14.17, "PBE0-D3(BJ)": 13.93, "r²SCAN-D4": 14.1, "B2GP-PLYP-D3(BJ)": 14.1, "CCSD(T)": 14.18}], "agreement": {"margin": 0.05, "all methods": {"on_each_member's_sign": {"agree": 3, "disagree": 0}, "on_each_pair's_order": {"agree": 3, "disagree": 0}}, "PBE0-D3(BJ) against ωB97M-V": {"on_each_member's_sign": {"agree": 3, "disagree": 0}, "on_each_pair's_order": {"agree": 3, "disagree": 0}, "mean_difference": -0.0767, "mean_absolute_difference_as_percent_of_the_mean_size": 1.2, "mean_absolute_difference_in_changes_between_members_as_percent_of_their_mean_size": 11.0}, "r²SCAN-D4 against ωB97M-V": {"on_each_member's_sign": {"agree": 3, "disagree": 0}, "on_each_pair's_order": {"agree": 3, "disagree": 0}, "mean_difference": 0.2, "mean_absolute_difference_as_percent_of_the_mean_size": 1.7, "mean_absolute_difference_in_changes_between_members_as_percent_of_their_mean_size": 16.2}, "B2GP-PLYP-D3(BJ) against ωB97M-V": {"on_each_member's_sign": {"agree": 3, "disagree": 0}, "on_each_pair's_order": {"agree": 3, "disagree": 0}, "mean_difference": -0.00333, "mean_absolute_difference_as_percent_of_the_mean_size": 0.5, "mean_absolute_difference_in_changes_between_members_as_percent_of_their_mean_size": 4.9}, "CCSD(T) against ωB97M-V": {"on_each_member's_sign": {"agree": 3, "disagree": 0}, "on_each_pair's_order": {"agree": 3, "disagree": 0}, "mean_difference": 0.06, "mean_absolute_difference_as_percent_of_the_mean_size": 0.4, "mean_absolute_difference_in_changes_between_members_as_percent_of_their_mean_size": 2.3}}}, {"quantity": "the threshold at 0 K of dissociative attachment, with the electron on what remains, in eV", "methods_and_checks": ["A threshold is the least energy that an electron has to bring for the parts at rest, with no barrier or resonance calculated, and a negative one means that the step gives out energy. Single points in PySCF, in a triple-zeta basis with diffuse functions (quadruple zeta for CCSD(T)), on ωB97X-D3(BJ) structures, with a shared spin–orbit shift and, unless the value is vertical, zero-point energy. A member may never have been made. Each ion has the lowest form that any start reached. Other isomers weren't searched for, and may lie lower. Thresholds of attachment aren't checked against measurements."], "members": [{"member": "e⁻ + SiO → Si⁻ + O", "ωB97M-V": 6.97, "PBE0-D3(BJ)": 6.38, "r²SCAN-D4": 6.52, "B2GP-PLYP-D3(BJ)": 6.85, "CCSD(T)": 6.72}, {"member": "e⁻ + SiOI → SiI⁻ + O", "ωB97M-V": 4.2, "PBE0-D3(BJ)": 3.94, "r²SCAN-D4": 4.21, "B2GP-PLYP-D3(BJ)": 4.21, "CCSD(T)": 4.09}, {"member": "e⁻ + SiOI2 → SiI2⁻ + O", "ωB97M-V": 3.7, "PBE0-D3(BJ)": 3.49, "r²SCAN-D4": 3.73, "B2GP-PLYP-D3(BJ)": 3.77, "CCSD(T)": 3.71}], "agreement": {"margin": 0.05, "all methods": {"on_each_member's_sign": {"agree": 3, "disagree": 0}, "on_each_pair's_order": {"agree": 3, "disagree": 0}}, "PBE0-D3(BJ) against ωB97M-V": {"on_each_member's_sign": {"agree": 3, "disagree": 0}, "on_each_pair's_order": {"agree": 3, "disagree": 0}, "mean_difference": -0.353, "mean_absolute_difference_as_percent_of_the_mean_size": 7.1, "mean_absolute_difference_in_changes_between_members_as_percent_of_their_mean_size": 11.6}, "r²SCAN-D4 against ωB97M-V": {"on_each_member's_sign": {"agree": 3, "disagree": 0}, "on_each_pair's_order": {"agree": 3, "disagree": 0}, "mean_difference": -0.137, "mean_absolute_difference_as_percent_of_the_mean_size": 3.3, "mean_absolute_difference_in_changes_between_members_as_percent_of_their_mean_size": 14.7}, "B2GP-PLYP-D3(BJ) against ωB97M-V": {"on_each_member's_sign": {"agree": 3, "disagree": 0}, "on_each_pair's_order": {"agree": 3, "disagree": 0}, "mean_difference": -0.0133, "mean_absolute_difference_as_percent_of_the_mean_size": 1.3, "mean_absolute_difference_in_changes_between_members_as_percent_of_their_mean_size": 5.8}, "CCSD(T) against ωB97M-V": {"on_each_member's_sign": {"agree": 3, "disagree": 0}, "on_each_pair's_order": {"agree": 3, "disagree": 0}, "mean_difference": -0.117, "mean_absolute_difference_as_percent_of_the_mean_size": 2.5, "mean_absolute_difference_in_changes_between_members_as_percent_of_their_mean_size": 8.0}}}]}